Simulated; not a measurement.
{"material": "P6₃/mcm Y₅Ge₃(0001) on Pmmn Cu₃Al(001)", "family": "joints between two conductors", "design": {"substrate": "Cu3Al", "film": "Y5Ge3", "fit": 1}, "method": "One abrupt interface between two stoichiometric slabs in vacuum, at 0 K, with the film strained to the substrate. Indices are on the axes of each space group's standard setting. Each crystal was relaxed beforehand in r²SCAN+rVV10 in VASP. The learned potential PET-MAD ranked its faces and endings, and with D3 chose the arrangement, and but for magnetic metals and some other magnets set the film's thinning and inner displacements and each slab's far face, which DFT holds as they are. r²SCAN+rVV10 in our DFT code (PAW, 480 eV, dipole correction) relaxed up to 6 Å on each side of the interface, and the same atoms of each slab alone, for up to three pairs of endings. The values are those of the pair with the highest work of separation less the cost of its two cuts, which is the potential's less what the bare slabs gain in DFT.", "check_against_measurements": {"summary": "The works were compared with published values for 30 pairs. The 6 pairs of solid elements, whose values rest on estimated surface energies, were 0.27 J/m² off (root mean square), but the 24 of a metal on a carbide, nitride or boride, mostly measured as liquid drops and then raised by 28% (the median by which the solid metals' calculated surface energies exceed their liquids' measured surface tensions), were 1.3 J/m² too high on average, and their differences hardly beat predicting none (1.15 against 1.26 J/m²). The work functions of 41 faces, nearly all of elements, were 0.31 eV off, and 0.11 eV too low on average. Works between other compounds, and the distance, are unchecked. About a fifth of the library was added after this comparison: most of its magnets, ordered alloys and semimetals, every crystal of over 24 atoms, and those with Pr, Nd or a noble gas.", "properties": {"work of separation": {"bar": "missed, with an error in a change of 1.18 J/m², against a bar of 0.45 and 1.44 for predicting no change", "least_change_taken_as_resolved": "1.45 J/m²"}, "contact potential": {"bar": "missed, with an error in a change of 0.41 eV, against a bar of 0.30 and 0.82 for predicting no change", "least_change_taken_as_resolved": "0.45 eV"}}}, "warnings": ["Nothing tests how far the two crystals would react in time, or whether this interface could be grown. Other faces, endings or oxygen contents can give very different values."], "substrate": {"formula": "Cu3Al", "space_group": "Pmmn", "lattice_lengths_A": [4.175, 5.096, 4.498], "face": "(001)", "cells_in_the_ending": 1, "outer_planes_before_relaxing": "Cu₂, CuAl at 0.8 Å, CuAl at 2.3 Å", "on_the_relaxed_bare_face": "each element's outermost atom lies at a depth of 0.0 Å for Cu and 0.5 Å for Al", "bare_work_function_eV": 4.83}, "film": {"formula": "Y5Ge3", "space_group": "P6_3/mcm", "lattice_lengths_A": [8.473, 8.473, 6.415], "face": "(0001)", "cells_in_the_ending": 1, "outer_planes_before_relaxing": "Y₃Ge₃, Y₂ at 1.6 Å", "on_the_relaxed_bare_face": "each element's outermost atom lies at a depth of 0.0 Å for Y and 0.1 Å for Ge", "note": "The lattice lengths are the unstrained crystal's, and the bare levels the strained film's.", "bare_work_function_eV": 3.75}, "fit": "2 cells of Y₅Ge₃(0001) on 6 of Cu₃Al(001), with [11-20] along [100], in 127.7 Å² and 208 atoms; the film is strained by +4.2% and −1.5% in the plane and −0.8% along its normal", "values": {"work_of_separation_J_per_m2": 2.41, "shortest_distance_across_A": 2.39, "contact_potential_eV": -1.08}, "standard_errors": {"work_of_separation_J_per_m2": 0.04, "contact_potential_eV": 0.66, "shortest_distance_across_A": 0.12}, "definitions": {"work_of_separation_J_per_m2": "The energy to part the interface into two relaxed slabs, with the film still strained.", "shortest_distance_across_A": "The shortest distance between an atom of the substrate and one of the film.", "contact_potential_eV": "The film's work function less the substrate's, on the bare faces that join.", "standard_errors": "Rough allowances for tied endings, a field in a slab, charge in r²SCAN's bands or a semimetal's gap on the k-mesh. They aren't statistical, and leave out the method's own error."}, "search": ["the learned potential PET-MAD, with D3's dispersion, relaxed 48 placings of 6 pairs of endings, and has a work of separation of 2.67 J/m² for this one", "Cu₃Al ends, before relaxing and in one cell of its face, in Cu₂, CuAl at 0.8 Å, CuAl at 2.3 Å", "Y₅Ge₃ ends, before relaxing and in one cell of its face, in Y₃Ge₃, Y₂ at 1.6 Å"], "other_endings": ["in the same DFT with Y₅Ge₃ ending in Y₂, Y₃Ge₃ at 1.6 Å, which ranks 0.04 J/m² behind: contact potential −2.40 eV and work of separation 2.34 J/m², with a bare work function of 2.44 eV for Y₅Ge₃ and Y–Cu nearest across (its joined cell's furthest atom, of Y, moved 0.58 Å)", "in the same DFT with Cu₃Al ending in CuAl, Cu₂ at 0.8 Å, Cu₂ at 2.2 Å, which ranks 0.14 J/m² behind: contact potential −0.81 eV and work of separation 2.29 J/m², with a bare work function of 4.57 eV for Cu₃Al and Ge–Cu nearest across (its joined cell's furthest atom, of Ge, moved 0.48 Å)", "another pair of endings ties with the first, in this ranking or in the potential's alone, so its values could have come first"], "bonding": "shortest distance across 2.39 Å (Ge–Cu, the film's atom first); contacts within 1.17 times their covalent radii and 0.7 Å of both atoms' shortest: Ge–Cu 11.0 per nm² at 2.39–2.80 Å, Y–Cu 13.3 per nm² at 2.84–3.24 Å, Y–Al 3.9 per nm² at 2.98–3.33 Å", "structure": {"cell_A": [[8.35, 0.0, 0.0], [0.0, 15.288, 0.0], [0.0, 0.0, 38.4]], "symbols": "Cu Cu Cu Al Al Cu Cu Cu Cu Cu Cu Al Al Cu Cu Cu Cu Cu Cu Al Al Cu Cu Cu Cu Cu Cu Al Al Cu Cu Cu Cu Cu Cu Al Al Cu Cu Cu Cu Cu Cu Al Al Cu Cu Cu Cu Cu Cu Al Al Cu Cu Cu Cu Cu Cu Al Al Cu Cu Cu Cu Cu Cu Al Al Cu Cu Cu Cu Cu Cu Al Al Cu Cu Cu Cu Cu Cu Al Al Cu Cu Cu Cu Cu Cu Al Al Cu Cu Cu Cu Cu Cu Al Al Cu Cu Cu Cu Cu Cu Al Al Cu Cu Cu Cu Cu Cu Al Al Cu Cu Cu Cu Cu Cu Al Al Cu Cu Cu Cu Cu Cu Al Al Cu Cu Cu Cu Cu Cu Al Al Cu Cu Cu Y Y Y Y Y Ge Ge Ge Y Y Y Y Y Ge Ge Ge Y Y Y Y Y Ge Ge Ge Y Y Y Y Y Ge Ge Ge Y Y Y Y Y Ge Ge Ge Y Y Y Y Y Ge Ge Ge Y Y Y Y Y Ge Ge Ge Y Y Y Y Y Ge Ge Ge", "substrate_atoms": 144, "positions_from_the_learned_potential_A": [[2.09, 1.26, 6.93], [2.09, 3.83, 6.93], [8.35, 15.29, 7.53], [8.35, 2.55, 7.45], [2.09, 15.29, 9.08], [2.09, 2.55, 9.09], [8.35, 1.28, 9.78], [8.35, 3.81, 9.78], [2.09, 1.28, 11.26], [2.09, 3.82, 11.26], [0.0, 0.0, 11.99], [0.0, 2.55, 12.0], [2.09, 0.0, 13.46], [2.09, 2.55, 13.47], [8.35, 1.28, 14.22], [8.35, 3.82, 14.22], [2.1, 1.27, 15.66], [2.08, 3.82, 15.67], [0.05, 15.29, 16.41], [8.31, 2.54, 16.5], [2.1, 15.28, 17.98], [2.1, 2.56, 17.81], [0.02, 1.26, 18.73], [0.01, 3.79, 18.71], [2.09, 6.36, 6.93], [2.09, 8.93, 6.93], [8.35, 5.09, 7.53], [8.35, 7.64, 7.45], [2.09, 5.1, 9.08], [2.09, 7.64, 9.09], [8.35, 6.38, 9.78], [8.35, 8.91, 9.78], [2.09, 6.37, 11.26], [2.09, 8.92, 11.26], [0.0, 5.1, 11.99], [0.0, 7.64, 12.0], [2.09, 5.1, 13.46], [2.09, 7.64, 13.47], [0.0, 6.36, 14.2], [0.0, 8.93, 14.2], [2.09, 6.36, 15.67], [2.09, 8.93, 15.67], [0.05, 5.08, 16.4], [8.34, 7.64, 16.39], [2.12, 5.1, 18.12], [2.12, 7.64, 17.8], [0.03, 6.36, 18.56], [0.03, 8.92, 18.57], [2.09, 11.46, 6.93], [2.09, 14.02, 6.93], [8.35, 10.19, 7.53], [8.35, 12.74, 7.45], [2.09, 10.19, 9.08], [2.09, 12.74, 9.09], [8.35, 11.47, 9.78], [8.35, 14.01, 9.78], [2.09, 11.47, 11.26], [2.09, 14.01, 11.26], [0.0, 10.19, 11.99], [0.0, 12.74, 12.0], [2.09, 10.19, 13.46], [2.09, 12.74, 13.47], [8.35, 11.47, 14.22], [8.35, 14.01, 14.22], [2.08, 11.46, 15.67], [2.09, 14.01, 15.66], [0.05, 10.21, 16.41], [8.31, 12.75, 16.5], [2.12, 10.19, 18.12], [2.1, 12.72, 17.81], [0.01, 11.49, 18.71], [0.01, 14.02, 18.73], [6.26, 1.26, 6.93], [6.26, 3.83, 6.93], [4.18, 15.29, 7.53], [4.17, 2.55, 7.45], [6.26, 15.29, 9.08], [6.26, 2.55, 9.09], [4.18, 1.28, 9.78], [4.17, 3.81, 9.78], [6.26, 1.28, 11.26], [6.26, 3.82, 11.26], [4.18, 0.0, 11.99], [4.18, 2.55, 12.0], [6.26, 0.0, 13.46], [6.26, 2.55, 13.47], [4.18, 1.28, 14.2], [4.17, 3.83, 14.22], [6.27, 1.29, 15.66], [6.26, 3.81, 15.66], [4.18, 15.29, 16.36], [4.2, 2.57, 16.42], [6.33, 15.28, 17.75], [6.28, 2.53, 18.21], [4.2, 1.25, 18.56], [4.18, 3.86, 18.67], [6.26, 6.36, 6.93], [6.26, 8.93, 6.93], [4.18, 5.09, 7.53], [4.17, 7.64, 7.45], [6.26, 5.1, 9.08], [6.26, 7.64, 9.09], [4.18, 6.38, 9.78], [4.17, 8.91, 9.78], [6.26, 6.37, 11.26], [6.26, 8.92, 11.26], [4.18, 5.1, 11.99], [4.18, 7.64, 12.0], [6.26, 5.1, 13.46], [6.26, 7.64, 13.47], [4.18, 6.37, 14.22], [4.18, 8.92, 14.22], [6.27, 6.38, 15.67], [6.28, 8.91, 15.66], [4.14, 5.11, 16.45], [4.22, 7.64, 16.45], [6.27, 5.06, 17.77], [6.29, 7.64, 18.05], [4.19, 6.37, 18.72], [4.19, 8.91, 18.72], [6.26, 11.46, 6.93], [6.26, 14.02, 6.93], [4.18, 10.19, 7.53], [4.17, 12.74, 7.45], [6.26, 10.19, 9.08], [6.26, 12.74, 9.09], [4.18, 11.47, 9.78], [4.17, 14.01, 9.78], [6.26, 11.47, 11.26], [6.26, 14.01, 11.26], [4.18, 10.19, 11.99], [4.18, 12.74, 12.0], [6.26, 10.19, 13.46], [6.26, 12.74, 13.47], [4.17, 11.45, 14.22], [4.18, 14.01, 14.2], [6.26, 11.48, 15.66], [6.27, 13.99, 15.66], [4.14, 10.18, 16.45], [4.2, 12.72, 16.42], [6.27, 10.22, 17.77], [6.28, 12.74, 18.21], [4.18, 11.42, 18.67], [4.2, 14.03, 18.56], [3.5, 5.1, 31.47], [7.67, 2.54, 31.47], [4.53, 1.87, 29.79], [5.65, 7.64, 29.75], [0.35, 5.77, 29.79], [6.0, 4.54, 30.1], [2.73, 7.64, 30.15], [1.83, 3.1, 30.1], [7.72, 2.56, 28.34], [3.54, 5.08, 28.34], [6.67, 5.78, 26.64], [5.56, 15.29, 26.65], [2.5, 1.85, 26.64], [5.16, 2.97, 26.76], [0.25, 15.29, 26.74], [0.99, 4.67, 26.76], [3.52, 5.07, 25.14], [7.69, 2.57, 25.13], [4.57, 1.89, 23.57], [5.62, 7.64, 23.61], [0.4, 5.76, 23.58], [6.06, 4.66, 23.56], [2.61, 7.64, 23.57], [1.88, 2.98, 23.55], [7.72, 2.64, 21.76], [3.56, 5.0, 21.79], [6.55, 5.71, 20.61], [5.79, 0.0, 20.65], [2.36, 2.01, 20.54], [5.12, 2.79, 20.6], [0.36, 15.29, 20.84], [0.91, 4.86, 20.68], [7.67, 12.74, 31.47], [3.5, 10.18, 31.47], [0.36, 9.51, 29.79], [1.47, 15.29, 29.75], [4.53, 13.42, 29.79], [1.83, 12.18, 30.1], [6.9, 15.28, 30.15], [6.0, 10.75, 30.1], [3.54, 10.2, 28.34], [7.71, 12.72, 28.34], [2.5, 13.43, 26.64], [1.38, 7.64, 26.65], [6.68, 9.5, 26.64], [0.99, 10.62, 26.76], [4.43, 7.64, 26.74], [5.16, 12.31, 26.76], [7.7, 12.71, 25.14], [3.52, 10.21, 25.13], [0.39, 9.53, 23.58], [1.45, 15.28, 23.6], [4.57, 13.39, 23.57], [1.88, 12.3, 23.55], [6.78, 15.29, 23.57], [6.06, 10.62, 23.56], [3.55, 10.28, 21.79], [7.72, 12.65, 21.76], [2.36, 13.27, 20.54], [1.6, 7.64, 20.6], [6.55, 9.58, 20.61], [0.91, 10.42, 20.68], [4.48, 7.64, 20.82], [5.11, 12.49, 20.6]], "relaxed_positions_A": [[2.09, 1.26, 6.93], [2.09, 3.83, 6.93], [8.35, 15.29, 7.53], [8.35, 2.55, 7.45], [2.09, 15.29, 9.08], [2.09, 2.55, 9.09], [8.35, 1.28, 9.78], [8.35, 3.81, 9.78], [2.09, 1.28, 11.26], [2.09, 3.82, 11.26], [0.0, 0.0, 11.99], [0.0, 2.55, 12.0], [2.09, 0.0, 13.46], [2.09, 2.55, 13.47], [8.35, 1.28, 14.24], [8.35, 3.81, 14.25], [2.09, 1.27, 15.68], [2.08, 3.82, 15.7], [0.04, 15.29, 16.44], [8.32, 2.53, 16.56], [2.08, 15.29, 17.99], [2.09, 2.55, 17.87], [-0.0, 1.26, 18.81], [0.02, 3.79, 18.77], [2.09, 6.36, 6.93], [2.09, 8.93, 6.93], [8.35, 5.09, 7.53], [8.35, 7.64, 7.45], [2.09, 5.1, 9.08], [2.09, 7.64, 9.09], [8.35, 6.38, 9.78], [8.35, 8.91, 9.78], [2.09, 6.37, 11.26], [2.09, 8.92, 11.26], [0.0, 5.1, 11.99], [0.0, 7.64, 12.0], [2.09, 5.1, 13.46], [2.09, 7.64, 13.47], [0.0, 6.36, 14.23], [0.0, 8.93, 14.23], [2.1, 6.37, 15.69], [2.1, 8.92, 15.69], [0.05, 5.08, 16.44], [8.34, 7.64, 16.45], [2.1, 5.09, 18.1], [2.11, 7.64, 17.86], [0.03, 6.36, 18.62], [0.03, 8.93, 18.62], [2.09, 11.46, 6.93], [2.09, 14.02, 6.93], [8.35, 10.19, 7.53], [8.35, 12.74, 7.45], [2.09, 10.19, 9.08], [2.09, 12.74, 9.09], [8.35, 11.47, 9.78], [8.35, 14.01, 9.78], [2.09, 11.47, 11.26], [2.09, 14.01, 11.26], [0.0, 10.19, 11.99], [0.0, 12.74, 12.0], [2.09, 10.19, 13.46], [2.09, 12.74, 13.47], [8.35, 11.48, 14.25], [8.35, 14.01, 14.24], [2.08, 11.47, 15.7], [2.09, 14.02, 15.68], [0.05, 10.21, 16.44], [8.32, 12.76, 16.56], [2.1, 10.19, 18.1], [2.09, 12.74, 17.87], [0.02, 11.5, 18.77], [-0.0, 14.03, 18.81], [6.26, 1.26, 6.93], [6.26, 3.83, 6.93], [4.18, 15.29, 7.53], [4.17, 2.55, 7.45], [6.26, 15.29, 9.08], [6.26, 2.55, 9.09], [4.18, 1.28, 9.78], [4.17, 3.81, 9.78], [6.26, 1.28, 11.26], [6.26, 3.82, 11.26], [4.18, 0.0, 11.99], [4.18, 2.55, 12.0], [6.26, 0.0, 13.46], [6.26, 2.55, 13.47], [4.18, 1.28, 14.22], [4.17, 3.84, 14.25], [6.27, 1.29, 15.68], [6.26, 3.8, 15.7], [4.17, 15.29, 16.4], [4.19, 2.57, 16.46], [6.32, 15.29, 17.81], [6.27, 2.55, 18.2], [4.19, 1.26, 18.61], [4.17, 3.87, 18.72], [6.26, 6.36, 6.93], [6.26, 8.93, 6.93], [4.18, 5.09, 7.53], [4.17, 7.64, 7.45], [6.26, 5.1, 9.08], [6.26, 7.64, 9.09], [4.18, 6.38, 9.78], [4.17, 8.91, 9.78], [6.26, 6.37, 11.26], [6.26, 8.92, 11.26], [4.18, 5.1, 11.99], [4.18, 7.64, 12.0], [6.26, 5.1, 13.46], [6.26, 7.64, 13.47], [4.18, 6.37, 14.25], [4.18, 8.92, 14.25], [6.27, 6.38, 15.69], [6.27, 8.9, 15.69], [4.15, 5.11, 16.49], [4.21, 7.64, 16.5], [6.28, 5.09, 17.82], [6.29, 7.64, 18.11], [4.17, 6.38, 18.78], [4.17, 8.91, 18.78], [6.26, 11.46, 6.93], [6.26, 14.02, 6.93], [4.18, 10.19, 7.53], [4.17, 12.74, 7.45], [6.26, 10.19, 9.08], [6.26, 12.74, 9.09], [4.18, 11.47, 9.78], [4.17, 14.01, 9.78], [6.26, 11.47, 11.26], [6.26, 14.01, 11.26], [4.18, 10.19, 11.99], [4.18, 12.74, 12.0], [6.26, 10.19, 13.46], [6.26, 12.74, 13.47], [4.17, 11.45, 14.25], [4.18, 14.01, 14.22], [6.26, 11.48, 15.7], [6.27, 13.99, 15.68], [4.15, 10.18, 16.49], [4.19, 12.72, 16.46], [6.28, 10.2, 17.82], [6.27, 12.74, 18.2], [4.17, 11.42, 18.72], [4.19, 14.03, 18.61], [3.46, 5.1, 31.6], [7.63, 2.54, 31.6], [4.49, 1.87, 29.92], [5.61, 7.65, 29.88], [0.32, 5.77, 29.92], [5.97, 4.54, 30.23], [2.69, 7.64, 30.28], [1.79, 3.1, 30.23], [7.68, 2.56, 28.47], [3.5, 5.08, 28.47], [6.64, 5.78, 26.77], [5.52, 15.29, 26.78], [2.46, 1.86, 26.77], [5.12, 2.98, 26.89], [0.21, 15.29, 26.87], [0.95, 4.67, 26.89], [3.48, 5.07, 25.27], [7.65, 2.57, 25.26], [4.53, 1.87, 23.68], [5.62, 7.64, 23.71], [0.36, 5.77, 23.69], [6.01, 4.65, 23.68], [2.61, 7.64, 23.71], [1.84, 2.99, 23.68], [7.68, 2.63, 21.88], [3.52, 5.01, 21.9], [6.55, 5.74, 20.71], [5.68, -0.0, 20.76], [2.34, 1.97, 20.65], [5.11, 2.84, 20.67], [0.25, 15.29, 20.94], [0.91, 4.82, 20.78], [7.64, 12.75, 31.6], [3.46, 10.18, 31.6], [0.32, 9.52, 29.92], [1.43, 15.29, 29.88], [4.49, 13.42, 29.92], [1.79, 12.18, 30.23], [6.86, 15.28, 30.28], [5.96, 10.75, 30.23], [3.5, 10.2, 28.47], [7.68, 12.72, 28.47], [2.46, 13.43, 26.77], [1.34, 7.64, 26.78], [6.64, 9.5, 26.77], [0.95, 10.62, 26.89], [4.39, 7.64, 26.87], [5.12, 12.31, 26.89], [7.66, 12.72, 25.27], [3.48, 10.22, 25.26], [0.36, 9.51, 23.69], [1.45, 15.29, 23.7], [4.53, 13.41, 23.68], [1.84, 12.29, 23.68], [6.78, 15.29, 23.72], [6.01, 10.63, 23.68], [3.53, 10.28, 21.9], [7.68, 12.65, 21.88], [2.35, 13.32, 20.65], [1.51, 7.64, 20.71], [6.55, 9.55, 20.71], [0.91, 10.47, 20.78], [4.4, 7.64, 20.89], [5.11, 12.45, 20.67]], "largest_force_eV_per_A": 0.009}, "run_times": ["structure search with the learned potential PET-MAD and D3 (208 atoms): 434 s on 16 vCPUs (AMD EPYC).", "r²SCAN+rVV10 relaxation of a slab in our DFT code, 6 runs (64 to 208 atoms): 119 to 1,553 s each on 16 vCPUs (AMD EPYC, Intel Xeon).", "r²SCAN+rVV10 single point of a slab in our DFT code, 6 runs (64 to 208 atoms): 72 to 1,126 s each on 16 vCPUs (AMD EPYC, Intel Xeon).", "r²SCAN+rVV10 relaxation of a slab in our DFT code (64 atoms): 489 s on 16 vCPUs (Intel Xeon).", "r²SCAN+rVV10 single point of a slab in our DFT code (64 atoms): 220 s on 16 vCPUs (Intel Xeon)."]}